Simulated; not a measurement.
{"step": "Ru(acac)2* + H* → Ru(acac)* + Hacac*", "abbreviations": {"Hacac": "acetylacetone (enol), C5H8O2", "acac": "acetylacetonate, C5H7O2"}, "face": "Ru(10-11)", "about": "Part of a network of reactions for the thermal atomic layer deposition of Ru on itself. The slab was cut from the crystal at rev-vdW-DF2's lattice (a = 2.711, c = 4.276 Å), and is 6.5 Å thick, with its lowest 50% of atoms held. In rev-vdW-DF2 its surface energy is 10% above that of the lowest face that was tried, (0001). In rev-vdW-DF2's tests of this slab with Cl, CO and an adatom, a finer k-mesh than the energies' moved an energy of adsorption by up to 0.02 eV (1.0%), a wider cell (where the site was the same) by 0.008 eV (0.4%), and more held layers by 0.09 eV (4.8%), where the percentages are of those energies' mean size.", "method": "Plane-wave PAW DFT in our DFT code. rev-vdW-DF2 made the structures and vibrations, from starts that learned potentials proposed, and r²SCAN+rVV10, optB88-vdW and RPBE are single points on those structures. optB88-vdW is close kin to rev-vdW-DF2, so their agreement shows little, and RPBE has no dispersion, so it binds large fragments too weakly. A star marks what is adsorbed. Each fragment is alone in its cell on a clean face, where a film that grows is crowded and rough. Energies are electronic, with no zero-point energy unless they say so. The slab is Ru96, with its lowest 48 atoms held, in a cell of 1.59 nm² by 25 Å, with a dipole correction. Its k-mesh is 2×2 shifted for structures and 2×2 shifted for energies, which are extrapolated from a Gaussian smearing of 0.2 eV. Each energy had a search for lower electronic states. rev-vdW-DF2's also tested for a magnet, and the other methods have spin only where it found one. Wavenumbers are with the slab held still, so by the reduced mass the stretch of a bond to one of its atoms is too low, by up to about half where that atom is much the lighter. Reactants and products are each at their lowest found, and apart, from runs that aren't among those timed here. Atoms count as bonded within 1.22 times the sum of their covalent radii plus 0.1 Å, and hollows of different stacking aren't told apart.", "search": "The learned potential PET-MAD began 64 scans, and refined the lowest. Another learned potential climbed from 32 copies of the lowest tops. DFT tried 2 of the lowest paths, and a lower one may exist. Moves between sites and conformers are taken to be faster than the step. One calculator jumped between all these structures, which is the likely cause of any warning on its trajectory's energy.", "known_errors": ["Against 15 barriers of small molecules on Ru, Rh, Ir and NiAl, derived from measurements (three are those of functionals that match molecular beams, one of them RPBE), the mean absolute error was 0.41 eV (46% of the mean size) in rev-vdW-DF2, 0.50 (55%) in r²SCAN+rVV10, 0.35 (39%) in optB88-vdW and 0.16 (18%) in RPBE. On average rev-vdW-DF2 put the 7 from the gas 0.56 eV (77%) too low, the 5 splittings on the surface 0.29 eV (31%) too low and the 3 recombinations 0.28 eV (22%) too high. In rev-vdW-DF2, 29 differences between them of over 0.2 eV (0.87 on average) were 58% off, and 86% had the right sign. So rev-vdW-DF2 missed our pass mark (0.2 eV and 25%, with differences under 50% off and 85% right in sign). RPBE met it. Trends between faces are barely tested. No measured case had a halogen, a precursor or a large ligand, or was on Mo or a silicide.", "In all 26 whole reactions that were checked against tabulated enthalpies (of metal halides, carbonyls and RuO₄), all four methods put the way from the gaseous precursor to the film too far uphill, by a mean 1.6 to 1.9 eV a molecule (47% to 57% of the mean size). Their spread doesn't show this error, and how it's shared among the steps is unknown.", "A random 162 steps were searched again on PET-MAD alone, about three times as hard and from another seed. In rev-vdW-DF2 its top was over 0.1 eV lower (about 14% of a typical barrier) in 24, and that much higher in 11. Only 10 of the lower ones were converged saddles that lead to the products, and those were at most 0.5 eV lower.", "As a test of the program alone, VASP made r²SCAN+rVV10 single points on the same structures for 1099 steps of smaller fragments without spin. Its barriers differed from our DFT code's by a mean 0.004 eV (0.6% of their mean size), and by at most 0.03."], "outcome": "On the lowest proposed path DFT couldn't converge this step's saddle, so the barrier is only an estimate, which may be too high or too low. The top is no stationary point: DFT relaxed it with its reacting coordinates held where PET-MAD's path was highest, and with springs on any other bond within the adsorbate that was about to part. Its distances from the slab were held too, as a first relaxation slid away from that point or was otherwise unsound. ", "reaction_energy_eV": {"rev-vdW-DF2": 0.21, "r²SCAN+rVV10": 0.34, "optB88-vdW": 0.13, "RPBE": -0.05, "range": "0.39 eV, 214% of their mean size (0.21 eV without RPBE)", "signs": "differ, but only by RPBE's"}, "in_rev-vdW-DF2": {"apart": {"Ru(acac)2*": "Ru to 4 Ru; C to 1 Ru (×5); O to 1 Ru (×3)", "H*": "H to 3 Ru", "Ru(acac)*": "Ru to 4 Ru; C to 1 Ru (×2); O to 2 Ru", "Hacac*": "C to 1 Ru (×2); O to 1 Ru (×2); C to 2 Ru"}, "at_the_top": {"bonds_to_the_slab_Å": {"Ru1–Ru(s)": [2.44, 2.45, 2.52, 2.58], "C6–Ru(s)": [2.17], "O7–Ru(s)": [2.07], "C8–Ru(s)": [2.21], "C20–Ru(s)": [2.3], "O21–Ru(s)": [2.05], "C22–Ru(s)": [2.2], "C24–Ru(s)": [2.2], "O29–Ru(s)": [2.21], "H30–Ru(s)": [1.9]}, "own_bonds_Å": {"C2–C6": 1.53, "Ru1–O7": 2.17, "C6–O7": 1.41, "C6–C8": 1.51, "C8–C10": 1.46, "C10–C11": 1.5, "Ru1–O15": 2.06, "C10–O15": 1.28, "C16–C20": 1.51, "C20–O21": 1.32, "C20–C22": 1.46, "C22–C24": 1.44, "C24–C25": 1.51, "C24–O29": 1.39}, "bader_charge_e": -1.1, "bader_charges_e": {"Ru1": 0.59, "C2": 0.02, "C6": 0.38, "O7": -0.96, "C8": -0.18, "C10": 0.76, "C11": 0.0, "O15": -1.07, "C16": 0.0, "C20": 0.62, "O21": -1.03, "C22": -0.12, "C24": 0.42, "C25": 0.03, "O29": -0.98}, "work_function_eV": {"clean": 5.2, "with_it": 4.4}, "d_band_centre_of_the_bonded_atoms_when_clean_eV": -1.38, "largest_move_of_a_slab_atom_Å": 0.2, "wavenumbers_cm-1": "1275i 51 71 73 84 98 108 116 121 138 143 166 180 184 190 193 205 229 234 253 259 279 285 309 326 354 354 381 404 418 443 489 509 517 555 574 593 651 714 764 784 814 835 859 888 920 943 943 972 976 984 992 995 1005 1043 1091 1122 1159 1171 1250 1293 1319 1326 1337 1339 1343 1388 1404 1404 1411 1412 1414 1416 1418 1427 1441 2805 2889 2905 2905 2918 2958 2969 2970 2979 2998 3009 3028 3030 3042"}}, "notes": ["Whatever has over nine atoms other than H is in a wider cell than the rest. Each energy is taken against its own cell's clean slab."], "run_times": ["a search for a fragment's poses with the learned potential PET-MAD (125 atoms): 1,659 s on 16 vCPUs (Intel Xeon).", "a search for a step's saddles with the learned potential PET-MAD (126 atoms): 9,491 s on 16 vCPUs (Intel Xeon).", "rev-vdW-DF2 search for a saddle and its ends in our DFT code, with the learned potential PET-MAD choosing the steps (126 atoms): 4,760 s on 16 vCPUs (Intel Xeon).", "rev-vdW-DF2 relaxation of a slab in our DFT code (96 atoms): 107 s on 16 vCPUs (Intel Xeon).", "rev-vdW-DF2 single point on a slab in our DFT code, with a search for lower electronic states, 3 runs (96 to 126 atoms): 45 to 798 s each on 16 vCPUs (AMD EPYC, Intel Xeon).", "r²SCAN+rVV10 single point on a slab in our DFT code, with a search for lower electronic states, 2 runs (96 to 126 atoms): 422 to 531 s each on 16 vCPUs (Intel Xeon).", "optB88-vdW single point on a slab in our DFT code, with a search for lower electronic states, 2 runs (96 to 126 atoms): 58 to 106 s each on 16 vCPUs (AMD EPYC).", "RPBE single point on a slab in our DFT code, with a search for lower electronic states, 2 runs (96 to 126 atoms): 39 to 54 s each on 16 vCPUs (AMD EPYC, Intel Xeon).", "searches for saddles and their ends with a learned potential, and not DFT (126 atoms): 32 s on one shared H100.", "rev-vdW-DF2 relaxation of a held top in our DFT code, with the learned potential PET-MAD choosing the steps (126 atoms): 195 s on 16 vCPUs (AMD EPYC).", "rev-vdW-DF2 force constants of an adsorbate by finite differences in our DFT code, 5 runs (126 atoms): 1,396 to 2,359 s each on 16 vCPUs (AMD EPYC, Intel Xeon)."]}